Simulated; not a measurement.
{"formula": "CaIn5", "space_group": "Cmmm", "property": "orbital make-up of the electronic states", "method": {"name": "r²SCAN, with Löwdin's projections of the states", "program": "our DFT code", "known_error": "In our tests on 61 crystals, our DFT code and VASP agreed within 0.05 eV on a centre and 1 point on a share nine times in ten, but another choice of orbitals often changes a share by 10 to 60% of itself, and typically moves a centre by 0.1 eV, or by 0.3 for an early metal's d and 0.7 for a metal's p."}, "notes": ["Our DFT code projects the states on free atoms' orbitals, made orthogonal by Löwdin's method, and our own script averages over energy, so counts and shares are approximate.", "A shell's centre is the mean energy of the middle 80% of its filled states, over all its element's atoms, and its marks are the means around their 10% and 90% points. Its count includes its share of the bonds, so a formally empty shell has one too.", "Energies are from the Fermi level, and states are counted down to −17 eV. A shell may have gaps between its marks, so its centre is a mean and needn't be a level. Weight in a distant band can pull a mark far out, and the centre too.", "Densities of states are of both spins, and are converged to about 5%, except beside narrow peaks and in dips. Those at the Fermi level are averaged over about 0.1 eV, so beside a steep edge they take in its tail.", "The rest of the states lies in shells that aren't named, such as most elements' outer s, or in no orbital, as between the atoms. Most metals' empty p shells aren't projected on, so their neighbours' counts and shares take in part of that weight.", "The empty d shell of Ca is projected on for the shares, and not for the counts.", "The d shell of Ca is wide enough to take in part of the neighbours' states, so its weight at the Fermi level can be too high.", "These states are calculated without spin–orbit coupling, which would split In 5p."], "structure": {"cell": {"a": 4.78, "b": 13.731, "c": 4.766}, "sites": [["Ca", "2a", 0, 0, 0], ["In", "2c", 0.5, 0, 0.5], ["In", "4i", 0, 0.3269, 0], ["In", "4j", 0, 0.1704, 0.5]], "relaxed_in": "r²SCAN", "starting_structure": "a calculated one from the Alexandria database"}, "values": {"filled_shells": {"In 5s": {"electrons_per_atom": 1.3, "centre_eV": -4.89, "lower_mark_eV": -8.4, "upper_mark_eV": -1.3}, "In 5p": {"electrons_per_atom": 2.0, "centre_eV": -3.22, "lower_mark_eV": -7.5, "upper_mark_eV": -0.6}}, "states_at_the_fermi_level_per_eV_per_atom": 0.4, "mean_states_per_eV_per_atom_in_ranges_from_the_fermi_level": {"−1.5 to 0 eV": 0.42, "−0.3 to 0 eV": 0.37, "0 to 0.3 eV": 0.43, "0 to 1.5 eV": 0.51}, "shares_at_the_fermi_level_percent": {"In 5p": 64, "In 5s": 19, "Ca 3d": 14, "the rest": 3}, "states_at_the_fermi_level_per_eV_per_atom_of_its_element": {"Ca 3d": 0.34, "In 5s": 0.09, "In 5p": 0.31}}, "ground_state": {"method": "r²SCAN", "program": "our DFT code", "energy_above_hull_meV_per_atom": 47, "magnetic_order": "none"}, "notes_on_the_results": {"notes": ["Within 1.5 eV of the Fermi level the density of states, per eV and atom and averaged over about 0.1 eV, is highest (0.64) at +0.80 eV. Within 1.5 eV of the Fermi level it is lowest (0.37) at −0.15 eV."]}, "run_times": {"this_property": ["Our DFT code, r²SCAN single point with density of states, 2 runs (6 atoms, 8×8×8 k-mesh, 3,150-point k-mesh for the density of states): 23 s each on 16 vCPUs (AMD EPYC).", "Of these, the runs added for the analysis of the shells (methods run: r²SCAN) used 6.1 vCPU-minutes.", "Of these, the runs added for the analysis of the Fermi level (methods run: r²SCAN) used 6.1 vCPU-minutes.", "A calculation may also rest on runs that weren't added for it."]}}